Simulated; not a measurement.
{"formula": "Zr5AuSb3", "space_group": "P6_3/mcm", "property": "plasma frequency and Fermi velocity", "method": {"name": "r²SCAN", "program": "The DFT code and BoltzTraP2 26.3.1", "known_error": "In our tests on 28 metals, its plasma frequencies missed the measured ones by 13% in the median and were mostly too high, most of all in the magnets Fe and FeSn, at 1.7 and 2.6 times the measured."}, "notes": ["BoltzTraP2 interpolated the bands from 324 irreducible k-points. The sums over the Fermi surface are at 300 K, without spin–orbit coupling. The plasma frequency is Drude's, unscreened. All electrons are taken to have one mean free path λ, which isn't calculated. Correlations that make electrons heavier are left out."], "values": {"plasma_frequency_eV": 2.76, "rms_fermi_velocity_1e5_m_per_s": 4.05, "resistivity_times_mean_free_path_1e-16_ohm_m2": 27.8, "lowest_plasma_frequency_eV": 2.18, "highest_plasma_frequency_eV": 3.66, "resistivity_times_mean_free_path_along_best_axis_1e-16_ohm_m2": 17.0, "resistivity_times_mean_free_path_along_worst_axis_1e-16_ohm_m2": 41.0}, "structure": {"cell": {"a": 8.721, "c": 5.887}, "sites": [["Zr", "4d", "1/3", "2/3", 0], ["Zr", "6g", 0.2758, 0, 0.25], ["Au", "2b", 0, 0, 0], ["Sb", "6g", 0.6168, 0, 0.25]], "relaxed_in": "r²SCAN", "starting_structure": "a calculated one from the Open Quantum Materials Database"}, "ground_state": {"method": "r²SCAN", "program": "dft", "energy_above_hull_meV_per_atom": 0, "magnetic_order": "none"}, "notes_on_the_results": {"notes": ["The plasma frequency is 2.18 eV in the ab plane and 3.66 along c, with a root mean square of 2.76. On their own k-mesh, these sums have 0.38 states per eV and atom at the Fermi level.", "The resistivity times λ is 41.0 × 10⁻¹⁶ Ω m² in the ab plane and 17.0 along c, with a harmonic mean of 27.8."]}, "run_times": {"this_property": ["r²SCAN single point with band energies, 7 runs (18 atoms, 175 k-points): from 12 s (bands at 30 k-points) to 47 s (bands at 320 k-points) on 16 vCPUs (AMD EPYC), summing to 3.7 min.", "BoltzTraP2, band interpolation and Boltzmann transport, 4 runs (18 atoms, 10 bands): from 3 s (144 irreducible k-points) to 6 s (324 irreducible k-points) on 4 vCPUs (AMD EPYC), summing to 18 s.", "Together these used 60 vCPU-minutes."]}}